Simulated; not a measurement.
{"formula": "Ag2MgScF7", "space_group": "Imm2", "property": "phonon spectrum", "method": {"name": "harmonic phonons by finite displacements in r²SCAN", "program": "Our DFT code for the forces and phonopy 4.13 for the interpolation, with our own scripts for the force constants and sums", "known_error": "In our tests of r²SCAN, 11 of 136 crystals with a measured structure had an imaginary mode, and in 7 crystals whose lowest mode was at 20i to 73i cm⁻¹, VASP's lay within 9 cm⁻¹ of it."}, "notes": ["The force constants are from frozen waves at 5 distinct wavevectors, on a superlattice that is at least 14 Å across.", "The LO–TO splitting is from Born charges and ε∞ found by perturbation theory in our DFT code with r²SCAN.", "The optical frequencies at Γ are without the shift of the longitudinal modes.", "The zone's boundary is listed only where a wave doubles the cell.", "The dispersion's lines are in the reciprocal axes of the conventional cell, and run from Γ up to the wave that doubles the primitive cell. A point with * is interpolated, which is least sure for the lowest branches, and can make a real mode imaginary. At ζ = 0 the longitudinal modes have their shift for that direction.", "A negative frequency is an imaginary one.", "Wavevectors q are in the reciprocal axes of the conventional cell. After ≡ comes the shortest equivalent one.", "The remaining notes are on the crystal's structure and ground state.", "r²SCAN puts Cu's and Ag's filled d levels too high, so such a compound's gap is typically 1 to 2 eV too narrow, and can close."], "caution": "Some of these results are doubtful; see the notes after them.", "values": {"has_imaginary_modes": true, "most_imaginary_frequency_cm-1": -30, "most_imaginary_at": "q = (0, 0, 1) ≡ (0, 1, 0)", "highest_frequency_cm-1": 605, "optical_frequencies_at_gamma_cm-1": [19, 24, 24, 28, 46, 54, 59, 62, 63, 64, 71, 86, 98, 108, 114, 127, 130, 141, 145, 153, 156, 157, 159, 161, 174, 177, 181, 185, 189, 195, 195, 202, 209, 217, 219, 234, 234, 250, 259, 269, 278, 280, 298, 301, 380, 397, 403, 406, 413, 416, 418, 420, 424, 429, 444, 493, 501, 502, 508, 524, 530, 539, 550], "highest_longitudinal_frequency_at_gamma_cm-1": 605, "frequencies_at_zone_boundary_cm-1": {"q = (0, 0, 1) ≡ (0, 1, 0)": [-30, 18, 21, 30, 36, 50, 50, 62, 62, 63, 64, 86, 88, 88, 100, 103, 107, 109, 112, 127, 131, 136, 141, 156, 162, 164, 165, 174, 177, 189, 201, 215, 215, 217, 227, 230, 234, 236, 240, 252, 255, 260, 283, 293, 301, 307, 323, 337, 349, 364, 365, 392, 395, 404, 422, 451, 462, 468, 468, 472, 487, 534, 563, 568, 571, 578], "q = (0, 1/2, 1/2)": [-8, 19, 24, 30, 42, 42, 49, 53, 53, 61, 65, 82, 87, 91, 98, 103, 107, 116, 116, 118, 120, 148, 150, 152, 157, 173, 174, 174, 178, 183, 184, 194, 201, 212, 213, 216, 227, 238, 242, 252, 252, 257, 273, 277, 290, 304, 305, 345, 362, 384, 385, 408, 414, 425, 431, 433, 455, 472, 478, 506, 510, 521, 537, 550, 552, 577], "q = (1/2, 0, 1/2)": [3, 14, 24, 27, 37, 42, 43, 54, 63, 75, 77, 80, 85, 86, 95, 97, 113, 115, 117, 120, 142, 143, 150, 150, 154, 159, 159, 174, 177, 181, 186, 187, 203, 223, 224, 228, 239, 249, 249, 254, 268, 269, 272, 275, 290, 297, 307, 333, 349, 377, 377, 395, 397, 406, 438, 450, 461, 468, 475, 483, 511, 527, 534, 548, 564, 602], "q = (1/2, 1/2, 0)": [16, 27, 29, 32, 45, 50, 52, 52, 64, 70, 75, 76, 82, 83, 87, 94, 106, 107, 119, 122, 140, 144, 146, 148, 157, 158, 175, 176, 181, 183, 188, 196, 198, 198, 229, 230, 234, 237, 254, 255, 268, 271, 284, 289, 293, 293, 319, 323, 360, 362, 381, 381, 418, 420, 432, 434, 454, 458, 476, 480, 511, 513, 554, 554, 578, 586]}, "dispersion_cm-1": {"(ζ, 0, 0)": {"ζ = 0": [0, 0, 0, 19, 24, 24, 28, 46, 54, 59, 63, 63, 64, 71, 87, 98, 112, 123, 127, 130, 141, 145, 153, 156, 157, 159, 161, 174, 177, 181, 185, 192, 195, 197, 202, 209, 219, 226, 234, 250, 259, 269, 278, 278, 280, 298, 301, 380, 397, 403, 406, 413, 416, 418, 424, 425, 429, 444, 493, 502, 508, 521, 530, 539, 550, 605], "ζ = 1/2*": [-16, 18, 22, 30, 37, 49, 55, 56, 64, 70, 72, 82, 83, 91, 92, 96, 97, 102, 110, 128, 132, 139, 143, 160, 164, 167, 169, 176, 181, 182, 187, 188, 208, 212, 220, 224, 237, 238, 243, 259, 266, 273, 283, 283, 289, 298, 314, 326, 365, 375, 388, 389, 405, 414, 420, 433, 450, 472, 482, 482, 499, 508, 549, 558, 572, 600], "ζ = 1": [-30, 18, 21, 30, 36, 50, 50, 62, 62, 63, 64, 86, 88, 88, 100, 103, 107, 109, 112, 127, 131, 136, 141, 156, 162, 164, 165, 174, 177, 189, 201, 215, 215, 217, 227, 230, 234, 236, 240, 252, 255, 260, 283, 293, 301, 307, 323, 337, 349, 364, 365, 392, 395, 404, 422, 451, 462, 468, 468, 472, 487, 534, 563, 568, 571, 578]}, "(0, ζ, 0)": {"ζ = 0": [0, 0, 0, 24, 24, 28, 33, 46, 54, 59, 62, 63, 64, 79, 87, 98, 108, 114, 127, 133, 141, 145, 153, 156, 157, 159, 161, 174, 179, 185, 189, 194, 195, 201, 202, 209, 217, 219, 234, 237, 250, 269, 278, 280, 296, 301, 301, 380, 397, 403, 407, 416, 418, 420, 424, 429, 433, 444, 501, 502, 508, 524, 528, 539, 550, 579], "ζ = 1/2*": [13, 20, 30, 32, 37, 44, 50, 55, 57, 61, 64, 69, 75, 78, 98, 101, 113, 116, 117, 128, 130, 137, 150, 151, 155, 161, 169, 171, 178, 183, 195, 198, 205, 206, 212, 219, 227, 242, 250, 250, 254, 263, 273, 275, 291, 300, 304, 380, 383, 384, 386, 392, 402, 410, 421, 442, 452, 453, 481, 486, 498, 536, 549, 555, 560, 578], "ζ = 1": [-30, 18, 21, 30, 36, 50, 50, 62, 62, 63, 64, 86, 88, 88, 100, 103, 107, 109, 112, 127, 131, 136, 141, 156, 162, 164, 165, 174, 177, 189, 201, 215, 215, 217, 227, 230, 234, 236, 240, 252, 255, 260, 283, 293, 301, 307, 323, 337, 349, 364, 365, 392, 395, 404, 422, 451, 462, 468, 468, 472, 487, 534, 563, 568, 571, 578]}, "(0, 0, ζ)": {"ζ = 0": [0, 0, 0, 19, 24, 25, 28, 54, 57, 59, 62, 63, 65, 71, 87, 108, 109, 114, 127, 130, 144, 145, 153, 156, 158, 159, 173, 174, 177, 181, 185, 189, 195, 195, 202, 217, 219, 225, 234, 234, 253, 259, 269, 278, 280, 298, 301, 380, 397, 403, 406, 413, 418, 420, 424, 429, 442, 493, 493, 501, 508, 524, 530, 539, 544, 560], "ζ = 1/2*": [-10, 18, 24, 36, 40, 42, 45, 49, 61, 61, 62, 74, 95, 100, 101, 104, 105, 111, 119, 121, 131, 135, 136, 147, 162, 163, 172, 176, 183, 183, 188, 189, 206, 219, 222, 227, 232, 232, 250, 251, 253, 260, 264, 269, 277, 278, 309, 374, 382, 384, 389, 389, 399, 421, 429, 434, 452, 482, 483, 499, 505, 532, 542, 550, 556, 566], "ζ = 1": [-30, 18, 21, 30, 36, 50, 50, 62, 62, 63, 64, 86, 88, 88, 100, 103, 107, 109, 112, 127, 131, 136, 141, 156, 162, 164, 165, 174, 177, 189, 201, 215, 215, 217, 227, 230, 234, 236, 240, 252, 255, 260, 283, 293, 301, 307, 323, 337, 349, 364, 365, 392, 395, 404, 422, 451, 462, 468, 468, 472, 487, 534, 563, 568, 571, 578]}}, "density_of_states": {"bin_width_cm-1": 40, "percent_of_modes": [7, 11, 10, 9, 11, 8, 9, 5, 1, 7, 5, 5, 4, 4, 3, 0], "percent_imaginary": 0.7}, "mean_frequency_cm-1": null, "zero_point_energy_meV_per_atom": null, "vibrational_entropy_J_per_K_mol_atoms": null, "isochoric_heat_capacity_J_per_K_mol_atoms": null}, "structure": {"cell": {"a": 7.408, "b": 10.487, "c": 7.779}, "sites": [["Ag", "4c", 0.2431, 0, 0], ["Ag", "4d", 0, 0.2632, 0.2132], ["Mg", "4c", 0.2483, 0, 0.4644], ["Sc", "4d", 0, 0.2482, 0.7166], ["F", "2a", 0, 0, 0.3841], ["F", "2b", 0, 0.5, 0.0402], ["F", "4d", 0, 0.1535, 0.9452], ["F", "4d", 0, 0.349, 0.4921], ["F", "8e", 0.1983, 0.1325, 0.6393], ["F", "8e", 0.1995, 0.3674, 0.7884]], "relaxed_in": "r²SCAN", "starting_structure": "a calculated one from the Materials Cloud three-dimensional crystals database, as copied in the data set Massive Atomic Diversity"}, "ground_state": {"method": "r²SCAN", "program": "our DFT code", "energy_above_hull_meV_per_atom": 8, "magnetic_order": "none"}, "notes_on_the_results": {"notes": ["There are imaginary modes at 2 of the 5 wavevectors that were calculated. The lowest calculated mode is 30i cm⁻¹ at the zone-boundary point q = (0, 0, 1) ≡ (0, 1, 0). It has 76% of its kinetic energy on Ag and 22% on F, and moves the atoms mostly along b. So the crystal would distort at 0 K, unless zero-point motion prevents it. Heat can make such a structure stable, which harmonic phonons can't show.", "The sums over the modes don't count as values, since they need every mode to be real. With every imaginary mode, which is 0.7% of all, taken as a real one of the same size, the sums over the zone give a mean frequency of 240 cm⁻¹, a zero-point energy of 44.7 meV per atom, and at 298 K an entropy of 30.8 and a heat capacity of 21.6 J/(K·mol of atoms)."]}, "run_times": {"this_property": ["Our DFT code, r²SCAN single point (22 atoms, 4×4×4 k-mesh): 34 s on 4 vCPUs (AMD EPYC).", "Our DFT code, r²SCAN single point, 169 runs: from 11 s (22 atoms, 4×4×4 k-mesh) to 43 s (44 atoms, 32 k-points) on 16 vCPUs (AMD EPYC), summing to 82 min.", "Our DFT code, r²SCAN DFPT permittivity and Born charges with their ground state (22 atoms, 48 k-points, further k-points of its own for the field's response): 46 s on 16 vCPUs (AMD EPYC).", "phonopy, phonon spectrum and thermal properties from given force constants (22 atoms): 20 s on 4 vCPUs (Intel Xeon).", "phonopy, phonon density of states from given force constants (22 atoms): 8 s on 4 vCPUs (Intel Xeon).", "phonopy, phonon dispersion from given force constants (22 atoms): 2 s on 4 vCPUs (Intel Xeon).", "Together these used 22 vCPU-hours."]}}